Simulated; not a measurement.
{"reaction": "[Ba(C₆H₅O₇)(H₂O)₅]⁻ + 2 H₂O ⇌ [Ba(C₆H₅O₇)(OH)(H₂O)₆]²⁻ + H⁺", "what": "Loss of a proton from Ba(II) with 1 × citrate, at a net charge of −1", "ligand": {"name": "citrate", "as_a_neutral_molecule": "C₆H₈O₇", "SMILES_without_its_movable_protons,_and_with_its_donors_numbered": "[O-:1]C(CC([O-:4])=[O:5])(CC([O-:6])=[O:7])C([O-:2])=[O:3]"}, "about": "An equilibrium in water at 25 °C and infinite dilution, of the sort that decides what wet etches, cleans and polishes dissolve and keep in solution. A complex here has one central atom, and is given in its lowest form found, with whatever number of bound waters that has. Ions and ligands are crossed to fill series, so many of these species would really precipitate, polymerise or react further, or form too slowly to be seen, and none of that is considered.", "series": ["Loss of a proton from M(II) with 1 × citrate, at a net charge of −1", "Loss of a proton from Ba(II) with 1 × L, at a net charge of −1", "Loss of a proton from Ba(II) with n × citrate, at a net charge of +2 − 3n", "Loss of a proton from Ba(II) with 1 × citrate, at a net charge of q"], "method": {"solvent": "There are two models of the water, both inside a continuum. The fuller one gives each solute 12 explicit outer waters, beyond any that are bound to its centre. The other has no outer waters. The continuum has no hydrogen bonds, and hydrates small or highly charged ions too weakly, so without outer waters a reaction that neutralises charge is often too favourable by many powers of ten.", "structures": "The learned potential OrbMol-v2, with a cheap continuum and corrections from DFT, searched the number of bound waters, the donors, the protons' places, the shape and the conformation. The lowest forms were then relaxed in B3LYP-D4 by PySCF, in C-PCM water with SMD's radii, with def2-SVP on H to F, def2-TZVP on heavier atoms (less the main groups' f functions), and diffuse functions on N, chalcogens and halogens. They were ranked by their free energy in ωB97M-V, the main method, less 8 kJ/mol for each bound water, which is our estimate of its gain from outer waters. The lowest was given outer waters, as were any close second and any likely form with one or two more bound waters, which may last only among outer ones. The lowest of those was then taken, by that method and the potential's vibrations, or by DFT's own where those were in doubt. It's used in every method. The model with no outer waters uses the form from which that cluster was begun, which needn't be its own lowest. Except under its clusters, a species is described below as it is with no outer waters.", "outer_waters": "The learned potential searched about 250 arrangements of the outer waters on that form, and B3LYP-D4 relaxed the whole of the likeliest cluster in which the solute keeps its protons and ligands. Its vibrations are from one-sided differences of DFT's forces, less the potential's estimate of their anharmonic error. A solute X has the chemical potential of X(H₂O)₁₂, less that of (H₂O)₁₂ at a twelfth of the liquid's concentration. One minimum so stands for the liquid's many arrangements. Bound waters may come off as it relaxes, which leaves more than 12 outer ones, and those further ones are subtracted at water's own chemical potential. The solute's conformation isn't searched again among the waters, so it may keep an inner hydrogen bond that they would really open. A free ligand, or an ion with only water's ligands, usually has the mean of two or three independent searches. Any CCSD(T) value with outer waters is ωB97M-V's, plus what CCSD(T) changes in the reaction without them, in which each proton is for this counted as H₃O⁺ less H₂O. There is none if a species has another form among the waters.", "free_energies": "All methods share the terms for nuclear motion: a rigid rotor with B3LYP-D4's unscaled harmonic vibrations, from differences of its forces, with Grimme's free-rotor entropy for modes under about 100 cm⁻¹. Small imaginary wavenumbers, which waters' nearly free turns often give, count as real. The terms include the spin's multiplicity and the symmetry number, which for a complex and its clusters is that of its donors on the nearest ideal polyhedron, halved if it's chiral and its ligand isn't. A linear complex has the whole molecule's, if that is larger. Other forms, conformers and orbital degeneracy aren't counted. Solutes are at 1 mol/L, and water is the pure liquid.", "energies": "Final energies are single points by PySCF, in the def2-TZVPD basis with density fitting, in SMD's continuum of water at 25 °C, with SMD18's radii for Br and I and at least 2 Å for each metal. Elements past Kr have def2's scalar-relativistic core potentials, and there is no other relativity, no spin–orbit coupling and no counterpoise correction. The second continuum is C-PCM, with 1.2 times the van der Waals radii (1.32 Å for H, and at least 2.4 Å for metals) and no surface tensions. The values in a vacuum are on the same structures. There most ions with two or more negative charges don't bind their last electrons, which only the basis holds in. Ba's radius in SMD is set to 2.68 Å, from Mantina and colleagues (doi:10.1021/jp8111556), in place of PySCF's default of 2.49 Å.", "water": "With outer waters, a water molecule's chemical potential is the step from (H₂O)₁₂ to (H₂O)₁₃, by the means of about 16 searches of each. Without them, it's that of one molecule in the continuum, at 55.34 mol/L.", "protons": "With outer waters, the proton's chemical potential is calculated, as the step from (H₂O)₁₂ to H⁺(H₂O)₁₂. Without them it isn't calculated: its hydration free energy is −1112.5 kJ/mol, which Tissandier and colleagues derived from measurements (as given by Kelly, Cramer and Truhlar, J. Phys. Chem. B 111, 408).", "properties": "Charges, spins and Wiberg's bond orders are of ωB97M-V's orbitals in SMD, in intrinsic atomic orbitals that are built on the free atoms' Hartree–Fock orbitals. The frontier levels are that calculation's too, where the lowest empty one is often a diffuse state, and the dipole is about the centre of mass.", "tests": "Of 464 species that were searched again with twice the starts, 13 came out over 14 kJ/mol lower with outer waters, which is 2.5 powers of ten in a constant, and 13 as much higher. The largest fall was 25 kJ/mol. Of 925 searches of outer waters on ions that had several, 1 ended over 25 kJ/mol above their middle one, or the lower of two. Such a stray is left out, but wouldn't be noticed in a complex with a ligand, which nearly always has only one. In 189 reactions with no outer waters, ωB97M-V/def2-QZVPPD was 2.9 kJ/mol from the main method on average (4.2% of their free energies' mean size). In 189 reactions with no outer waters, ωB97M-V by Psi4 was 0.9 kJ/mol from the main method on average (1.3% of their free energies' mean size).", "runs": "The runs below include those on rival forms, whose warnings needn't apply to the forms that are used."}, "no_value_with_outer_waters": "No cluster of [Ba(C₆H₅O₇)(OH)(H₂O)₆]²⁻ lasted in DFT: in 5 attempts, a hydroxide or hydronium ion split off.", "results": [{"model": "with no outer waters", "equation": "[Ba(C₆H₅O₇)(H₂O)₅]⁻ + 2 H₂O ⇌ [Ba(C₆H₅O₇)(OH)(H₂O)₆]²⁻ + H⁺", "known_error": "Against 184 pKa values of complexes and oxoacids that were measured, or follow from measured constants, ωB97M-V's values with no outer waters were 3.7 powers of ten off on average (61% of their mean size), with a mean error of −1.6. The other methods' average misses were: PBE0-D3(BJ) 3.7, r²SCAN-D4 3.6, LC-ωPBE-D3(BJ) 3.8, CCSD(T) 4.3 (on 98). Between like-charged cases that differ only in the ion or the ligand, the 1583 changes were off by 91% of their measured mean size, and 87% of the 1256 of a power of ten or more had the right sign. Within one oxidation state, the 564 changes were off by 118% of their measured mean size, and 85% of the 363 of a power of ten or more had the right sign. The check of ωB97M-V, whose marks were 2 powers of ten, 50% and 85%, was missed. For the 29 with this case's charges, the mean error was +2.8, with a standard deviation of 2.9. For the 4 with this ion, the mean error was −2.1. For the 13 with this ligand, the mean error was −1.4, with a standard deviation of 2.1.", "pKa": {"ωB97M-V": 20.3, "PBE0-D3(BJ)": 21.3, "r²SCAN-D4": 18.4, "LC-ωPBE-D3(BJ)": 23.7}, "agreement": "The 4 methods agree in sign, and span 5.3, or 26% of ωB97M-V's value. They share the structures and the model of the water, whose errors aren't in that spread.", "in_another_continuum": {"ωB97M-V in C-PCM": 17.9}}], "free_energy's_parts_kJ_per_mol": {"ωB97M-V energy in a vacuum": 1384.5, "ωB97M-V SMD solvation": -202.4, "the protons' cited hydration": -1112.5, "B3LYP-D4 nuclear motion, with spin and symmetry": 46.4, "total with no outer waters": 116.0}, "species": [{"species": "[Ba(C₆H₅O₇)(H₂O)₅]⁻", "spin": "singlet", "coordination_number": 8, "shape": "distorted dodecahedral", "bonds_to_the_centre": [{"donor": "carboxyl O (like atom 2) of C₆H₅O₇", "B3LYP-D4_lengths_Å": [2.747], "ωB97M-V_bond_orders": [0.05]}, {"donor": "alcohol OH of C₆H₅O₇", "B3LYP-D4_lengths_Å": [2.76], "ωB97M-V_bond_orders": [0.04]}, {"donor": "carboxyl O (like atom 4) of C₆H₅O₇", "B3LYP-D4_lengths_Å": [2.799], "ωB97M-V_bond_orders": [0.04]}, {"donor": "H₂O", "B3LYP-D4_lengths_Å": [2.8, 2.805, 2.806, 2.841, 2.85], "ωB97M-V_bond_orders": [0.04, 0.04, 0.04, 0.04, 0.04]}], "ωB97M-V_charges_e": {"Ba": 1.82, "C₆H₅O₇": -2.85, "H₂O, on average": 0.01}, "the_ligands'_movable_protons_are_on": {"alcohol O, bound to the centre": 1}, "most_positive_proton": {"on": "O", "ωB97M-V_charge_e": 0.424, "B3LYP-D4_bond_length_Å": 0.97}, "ωB97M-V_levels_eV": {"highest filled": -9.386, "lowest empty": 0.347}, "ωB97M-V_dipole_D": 39.42, "ωB97M-V_SMD_solvation_energy_kJ_per_mol": -577.7, "B3LYP-D4_zero_point_energy_kJ_per_mol": 606.4, "symmetry_number": 0.5, "searched": {"relaxations by the learned potential": 308, "constitutions ranked by DFT": 32, "forms that DFT began to relax": 9}, "other_forms": [{"form": "[Ba(C₆H₅O₇)(H₂O)₄]⁻", "spin": "singlet", "shape": "capped trigonal prismatic", "donors": {"alcohol OH of C₆H₅O₇": 1, "carboxyl O (like atom 4) of C₆H₅O₇": 1, "carboxyl O (like atom 2) of C₆H₅O₇": 1, "H₂O": 4}, "the_ligands'_movable_protons_are_on": {"alcohol O, bound to the centre": 1}, "free_energy_above_it_with_no_outer_waters_kJ_per_mol": {"ωB97M-V": 6.8, "PBE0-D3(BJ)": 3.3, "r²SCAN-D4": 8.8, "LC-ωPBE-D3(BJ)": 1.3}}, {"form": "[Ba(C₆H₅O₇)(H₂O)₆]⁻", "spin": "singlet", "shape": "capped square antiprismatic", "donors": {"carboxyl O (like atom 4) of C₆H₅O₇": 2, "carboxyl O (like atom 2) of C₆H₅O₇": 1, "H₂O": 6}, "the_ligands'_movable_protons_are_on": {"alcohol O": 1}, "free_energy_above_it_with_no_outer_waters_kJ_per_mol": {"ωB97M-V": 32.2, "PBE0-D3(BJ)": 32.9, "r²SCAN-D4": 27.4, "LC-ωPBE-D3(BJ)": 40.5}}], "B3LYP-D4_harmonic_wavenumbers_cm⁻¹": "26i 15i 14 28 32 38 41 43 46 50 51 53 55 56 73 85 96 103 114 128 129 139 141 143 153 166 179 185 187 193 197 199 211 231 244 267 279 301 307 317 326 381 408 419 428 528 530 605 626 674 731 734 775 794 812 839 905 916 939 961 1058 1095 1116 1213 1247 1300 1310 1396 1402 1408 1415 1442 1465 1557 1574 1578 1578 1579 1588 1590 1598 3043 3069 3126 3139 3181 3393 3765 3766 3767 3769 3818 3844 3845 3849 3851", "B3LYP-D4_atoms_Å": "Ba 0.000 0.000 0.000; O 2.420 -0.298 -1.293; C 2.544 0.394 -2.541; C 2.978 1.854 -2.273; C 2.183 2.471 -1.124; O 2.814 3.003 -0.166; O 0.920 2.374 -1.163; C 3.587 -0.329 -3.420; C 4.943 -0.577 -2.740; O 4.938 -0.834 -1.493; O 5.976 -0.554 -3.454; C 1.171 0.347 -3.276; O 1.105 0.921 -4.389; O 0.223 -0.284 -2.723; H 4.048 1.886 -2.028; H 2.823 2.453 -3.183; H 3.191 -1.322 -3.697; H 3.743 0.232 -4.350; O -2.247 1.679 -0.023; O 1.427 1.664 1.821; O 1.432 -2.040 1.276; O -1.400 -0.720 2.365; O -1.810 -1.997 -0.782; H 3.351 -0.579 -1.069; H -3.170 1.385 -0.052; H -2.243 2.537 -0.475; H 1.978 2.258 1.256; H 2.034 1.303 2.484; H 1.123 -2.695 1.921; H 2.257 -2.405 0.921; H -0.971 -1.201 3.090; H -2.021 -0.118 2.803; H -2.493 -2.432 -0.250; H -2.022 -2.224 -1.700", "forms_compared_with_outer_waters": {"about": "Each is from its own search, and as DFT left it. Their free energies are by ωB97M-V and the learned potential's vibrations, and are unsure by about 10 kJ/mol. ", "forms": [{"form": "[Ba(C₆H₅O₇)(H₂O)₅]⁻", "spin": "singlet", "shape": "square antiprismatic", "donors": {"alcohol OH of C₆H₅O₇": 1, "carboxyl O (like atom 4) of C₆H₅O₇": 1, "carboxyl O (like atom 2) of C₆H₅O₇": 1, "H₂O": 5}, "the_ligands'_movable_protons_are_on": {"alcohol O, bound to the centre": 1}, "free_energy_kJ_per_mol": 0}, {"form": "[Ba(C₆H₅O₇)(H₂O)₅]⁻", "spin": "singlet", "shape": "dodecahedral", "donors": {"alcohol OH of C₆H₅O₇": 1, "carboxyl O (like atom 4) of C₆H₅O₇": 1, "carboxyl O (like atom 2) of C₆H₅O₇": 1, "H₂O": 5}, "the_ligands'_movable_protons_are_on": {"alcohol O, bound to the centre": 1}, "free_energy_kJ_per_mol": 32}]}, "its_clusters_with_outer_waters": [{"hydrogen_bonds_given_to_the_outer_waters": 8, "hydrogen_bonds_taken_from_them": 11, "ωB97M-V_charge_on_them_e": -0.23, "B3LYP-D4_bonds_to_the_centre_Å": {"alcohol OH of C₆H₅O₇": [2.728], "carboxyl O (like atom 2) of C₆H₅O₇": [2.786], "carboxyl O (like atom 4) of C₆H₅O₇": [2.816], "H₂O": [2.823, 2.833, 2.841, 2.864, 2.899]}, "ωB97M-V_chemical_potential_less_that_with_no_outer_waters_kJ_per_mol": -15.6}], "the_first_cluster's_B3LYP-D4_atoms_Å": "Ba 0.000 0.000 0.000; O 2.457 -0.370 -1.126; C 2.632 0.098 -2.462; C 3.102 1.563 -2.399; C 2.234 2.351 -1.420; O 2.778 3.092 -0.563; O 0.974 2.173 -1.504; C 3.640 -0.805 -3.210; C 4.949 -1.056 -2.454; O 4.863 -1.349 -1.217; O 6.035 -0.996 -3.082; C 1.268 -0.029 -3.199; O 1.124 0.559 -4.292; O 0.390 -0.768 -2.649; H 4.150 1.606 -2.074; H 3.034 2.024 -3.395; H 3.177 -1.795 -3.361; H 3.848 -0.378 -4.199; O -2.713 0.680 -0.382; O 1.210 2.034 1.571; O 1.565 -1.771 1.617; O -0.943 -0.173 2.736; O -1.184 -2.573 -0.069; H 3.329 -0.750 -0.851; H -3.304 -0.035 -0.662; H -2.795 1.393 -1.084; H 1.880 2.503 1.028; H 1.666 1.589 2.318; H 0.940 -2.393 2.040; H 2.183 -2.327 1.078; H -0.233 0.163 3.312; H -1.699 0.453 2.802; H -1.256 -2.893 0.856; H -2.075 -2.640 -0.479; O -0.835 -2.907 2.654; H -1.030 -1.967 2.881; H -1.168 -3.444 3.387; O -0.830 4.076 -0.823; H -0.099 3.438 -1.027; H -0.984 3.962 0.143; O -2.717 2.626 -2.188; H -2.248 2.244 -2.968; H -2.056 3.208 -1.733; O 6.201 -0.146 -5.662; H 7.145 -0.198 -5.870; H 6.132 -0.462 -4.724; O -1.606 1.336 -4.386; H -0.640 1.153 -4.400; H -1.986 0.455 -4.172; O 3.102 -3.314 -0.081; H 2.360 -3.369 -0.731; H 3.760 -2.725 -0.505; O -2.999 1.582 2.196; H -3.084 1.277 1.260; H -3.900 1.681 2.537; O -1.061 3.598 1.924; H -1.782 2.948 2.066; H -0.237 3.059 1.916; O -3.543 -2.564 -1.508; H -3.860 -3.435 -1.796; H -4.323 -2.131 -1.124; O 1.842 0.215 3.527; H 1.949 -0.567 2.937; H 2.527 0.136 4.206; O -2.086 -1.322 -3.646; H -1.176 -1.180 -3.285; H -2.612 -1.680 -2.903; O 0.892 -3.381 -1.760; H 0.873 -2.500 -2.193; H 0.144 -3.311 -1.126"}, {"species": "[Ba(C₆H₅O₇)(OH)(H₂O)₆]²⁻", "spin": "singlet", "coordination_number": 10, "shape": "distorted bicapped square antiprismatic", "bonds_to_the_centre": [{"donor": "alcohol OH of C₆H₅O₇", "B3LYP-D4_lengths_Å": [2.713], "ωB97M-V_bond_orders": [0.04]}, {"donor": "carboxyl O (like atom 2) of C₆H₅O₇", "B3LYP-D4_lengths_Å": [2.727], "ωB97M-V_bond_orders": [0.06]}, {"donor": "carboxyl O (like atom 4) of C₆H₅O₇", "B3LYP-D4_lengths_Å": [3.097], "ωB97M-V_bond_orders": ["under 0.03"]}, {"donor": "H₂O", "B3LYP-D4_lengths_Å": [2.86, 2.895, 2.906, 2.913, 2.917, 2.95], "ωB97M-V_bond_orders": [0.04, 0.03, 0.04, 0.04, 0.04, 0.03]}, {"donor": "OH", "B3LYP-D4_lengths_Å": [3.355], "ωB97M-V_bond_orders": ["under 0.03"]}], "ωB97M-V_charges_e": {"Ba": 1.81, "C₆H₅O₇": -2.77, "H₂O, on average": -0.08, "OH": -0.59}, "the_ligands'_movable_protons_are_on": {"alcohol O, bound to the centre": 1}, "most_positive_proton": {"on": "O", "ωB97M-V_charge_e": 0.412, "B3LYP-D4_bond_length_Å": 0.969}, "ωB97M-V_levels_eV": {"highest filled": -9.369, "lowest empty": 0.457}, "ωB97M-V_dipole_D": 30.64, "ωB97M-V_SMD_solvation_energy_kJ_per_mol": -841.6, "B3LYP-D4_zero_point_energy_kJ_per_mol": 718.3, "symmetry_number": 0.5, "searched": {"relaxations by the learned potential": 308, "constitutions ranked by DFT": 32, "forms that DFT began to relax": 9}, "other_forms": [{"form": "[Ba(C₆H₅O₇)(OH)(H₂O)₅]²⁻", "spin": "singlet", "shape": "dodecahedral", "donors": {"carboxyl O (like atom 4) of C₆H₅O₇": 1, "carboxyl O (like atom 2) of C₆H₅O₇": 1, "H₂O": 5, "OH": 1}, "the_ligands'_movable_protons_are_on": {"alcohol O": 1}, "free_energy_above_it_with_no_outer_waters_kJ_per_mol": {"ωB97M-V": 4.7, "PBE0-D3(BJ)": 8.0, "r²SCAN-D4": 12.0, "LC-ωPBE-D3(BJ)": 5.8}}], "B3LYP-D4_harmonic_wavenumbers_cm⁻¹": "17 20 29 35 36 47 62 65 70 74 82 90 94 96 111 123 124 132 143 146 146 151 153 157 168 190 206 215 240 241 247 256 294 302 303 307 316 322 329 335 364 375 375 419 426 435 452 474 498 514 520 535 562 592 645 689 750 770 781 801 807 820 828 854 914 918 921 933 940 967 1013 1064 1080 1123 1220 1237 1297 1311 1397 1403 1411 1414 1438 1474 1565 1576 1585 1589 1600 1603 1610 1613 1631 3047 3064 3070 3082 3094 3139 3149 3172 3215 3321 3374 3820 3821 3822 3822 3823 3823 3828", "B3LYP-D4_atoms_Å": "Ba 0.000 0.000 0.000; O -1.358 -2.037 1.167; C -1.486 -3.313 0.538; C -2.721 -4.029 1.116; C -2.719 -4.150 2.648; O -3.200 -5.189 3.165; O -2.258 -3.166 3.312; C -0.209 -4.171 0.783; C 1.026 -3.670 0.036; O 1.413 -4.291 -0.979; O 1.597 -2.611 0.475; C -1.631 -3.081 -0.993; O -1.183 -1.986 -1.446; O -2.128 -4.002 -1.681; H -3.618 -3.445 0.847; H -2.829 -5.024 0.669; H -0.007 -4.166 1.864; H -0.417 -5.202 0.468; O 1.286 -0.838 2.454; O -1.341 1.564 2.050; O -0.840 3.248 0.050; O -2.451 1.331 -0.839; O 2.485 -0.746 -1.205; O 1.551 2.377 0.805; O 0.252 2.049 -2.060; H -1.598 -2.207 2.121; H 1.472 -1.658 1.931; H 2.154 -0.488 2.701; H -1.222 2.361 1.456; H -0.829 1.756 2.849; H -0.124 2.693 -1.391; H -1.082 4.185 0.052; H -2.040 2.190 -0.528; H -3.217 1.188 -0.264; H 2.433 -1.568 -0.653; H 3.325 -0.323 -0.973; H 0.718 2.896 0.601; H 1.696 2.487 1.757; H 1.149 2.365 -2.246"}], "run_times": ["a search by a learned potential (OrbMol-v2, with a cheap continuum), with single points and forces by B3LYP-D4 in C-PCM water in PySCF, 2 runs (42 to 43 atoms): 2,353 to 2,406 s each on 16 vCPUs (AMD EPYC, Intel Xeon).", "relaxation of the likeliest forms by B3LYP-D4 in C-PCM water, in PySCF, 2 runs (42 to 43 atoms): 2,919 to 4,021 s each on 16 vCPUs (AMD EPYC, Intel Xeon).", "a search by a learned potential (OrbMol-v2, with a cheap continuum), with single points by B3LYP-D4 in C-PCM water in PySCF (3 atoms): 18 s on 8 vCPUs (AMD EPYC).", "relaxation of the likeliest forms by B3LYP-D4 in C-PCM water, in PySCF (3 atoms): 17 s on 4 vCPUs (AMD EPYC).", "vibrations by B3LYP-D4 in C-PCM water, in PySCF (3 atoms): 5 s on 4 vCPUs (AMD EPYC).", "def2-TZVPD single points in PySCF, in four functionals in SMD water, and in ωB97M-V also in C-PCM and a vacuum (3 atoms): 11 s on 4 vCPUs (AMD EPYC).", "def2-TZVPD single points in PySCF, in four functionals in SMD water, and in ωB97M-V also in C-PCM and a vacuum, 2 runs (31 to 34 atoms): 1,638 to 2,105 s each on 8 vCPUs (Intel Xeon).", "def2-TZVPD single points in PySCF, in four functionals in SMD water, and in ωB97M-V also in C-PCM and a vacuum, 5 runs (36 to 40 atoms): 936 to 3,039 s each on 16 vCPUs (AMD EPYC, Intel Xeon).", "vibrations by B3LYP-D4 in C-PCM water, in PySCF, 6 runs (31 to 39 atoms): 965 to 2,953 s each on 32 vCPUs (AMD EPYC, Intel Xeon).", "a search for forms with more bound waters by a learned potential (OrbMol-v2, with a cheap continuum), with single points by B3LYP-D4 in C-PCM water in PySCF (37 atoms): 96 s on 16 vCPUs (Intel Xeon).", "a search of outer waters by a learned potential (OrbMol-v2, with a cheap continuum), 3 runs (70 to 75 atoms): 1,396 to 1,970 s each on 32 vCPUs (AMD EPYC, Intel Xeon).", "relaxation with outer waters by B3LYP-D4 in C-PCM water, in PySCF, 3 runs (70 to 75 atoms): 725 to 6,737 s each on 32 vCPUs (AMD EPYC).", "def2-TZVPD single points in PySCF, in three functionals in SMD water, 2 runs (70 to 73 atoms): 1,504 to 1,977 s each on 60 vCPUs (Intel Xeon).", "vibrations with outer waters by B3LYP-D4 in C-PCM water, in PySCF, 5 runs (70 atoms): 3,131 to 7,204 s each on 32 vCPUs (AMD EPYC, Intel Xeon)."]}